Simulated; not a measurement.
{"formula": "Ca3MgSn2", "space_group": "Ibam", "property": "Mössbauer parameters", "of": {"nucleus": "119Sn"}, "method": {"name": "r²SCAN", "program": "dft", "known_error": "In our tests its isomer shifts missed 27 measured ones by 0.12 mm/s on average, and its splittings were typically a quarter off, and too large for tin(II)."}, "notes": ["The parameters are for atoms at rest. Velocities are for the γ ray of 23.87 keV. The splitting has the sign of eQVzz, for the excited level's tabulated quadrupole moment Q of −132 mb (Stone, IAEA, INDC(NDS)-0833, 2021).", "The isomer shift is against CaSnO₃ or SnO₂, from the density at the nucleus by a straight line that is fitted to the measured shifts of 27 sites. How well it ranks similar crystals hasn't been tested.", "Spin–orbit coupling is left out, which can move the gradients at and beside Sn. In our tests it moved some heavy elements' by next to nothing, and Bi's in Bi₂Se₃ by over half.", "Where the asymmetry is near 1, the signs and Vzz's axis say little."], "caution": "The crystal's structure or ground state is in some doubt; see the notes after the results.", "values": {"sites": {"Sn": {"isomer_shift_mm_per_s": 1.84, "quadrupole_splitting_mm_per_s": -1.1, "Vzz_1e21_V_per_m2": 11.9, "asymmetry": 0.85, "Vzz_axis": "at 34° to its shortest bond (to Mg)"}}}, "structure": {"cell": {"a": 6.885, "b": 15.825, "c": 6.721}, "sites": [["Ca", "4a", 0, 0, 0.25], ["Ca", "8j", 0.2206, 0.3229, 0], ["Mg", "4b", 0.5, 0, 0.25], ["Sn", "8j", 0.24, 0.6217, 0]], "relaxed_in": "r²SCAN", "starting_structure": "a calculated one from the Alexandria database"}, "ground_state": {"method": "r²SCAN", "program": "dft", "energy_above_hull_meV_per_atom": 74, "magnetic_order": "none"}, "notes_on_the_results": {"notes": ["By Löwdin's projections, Sn's valence shell holds 1.51 s and 3.90 p electrons, of which the p orbital along the axis of Vzz holds 1.25 electrons, and the two across it 1.32 each on average. These counts move charge from anions to cations, so they compare only between sites with like neighbours, and to about 0.03 electron. In our tests an imbalance of under 0.2 electron followed the gradient poorly. In a few test crystals an s electron was worth about +3.6 mm/s of shift, and a p electron −0.4.", "The remaining notes are on the crystal's structure and ground state.", "In r²SCAN, a gap as narrow as this crystal's is often half the real one, or less."]}, "run_times": {"this_property": ["r²SCAN single point with electric field gradients (12 atoms, 120 k-points): 20 s on 4 vCPUs (AMD EPYC).", "r²SCAN single point (12 atoms, 120 k-points): 27 s on 4 vCPUs (AMD EPYC).", "Together these used 3.1 vCPU-minutes."]}}